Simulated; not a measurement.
{"formula": "Pb6CdTeO10", "space_group": "C222_1", "property": "electric field gradients and quadrupole couplings", "method": {"name": "r²SCAN", "program": "dft", "known_error": "In our tests on 74 crystals, 83 quadrupole couplings of various elements lay typically 10% from the measured ones, and within 25% four times in five, though small ones can be far off."}, "notes": ["The gradients are for atoms at rest. Vzz is the tensor's principal value of largest size. A coupling is the size of eQVzz/h, for the isotope's tabulated quadrupole moment Q (Stone, IAEA, INDC(NDS)-0833, 2021). A site's number counts its element's sites in the structure's order.", "Spin–orbit coupling is left out, which can move the gradients at and beside Pb and Te. In our tests it moved some heavy elements' by next to nothing, and Bi's in Bi₂Se₃ by over half.", "We haven't compared a gradient at Pb1, Pb2, Pb3 and Pb4 with measurement, so the known error doesn't cover it.", "The remaining notes are on the crystal's structure and ground state.", "The gap in r²SCAN is typically 20 to 30% too narrow, by our tests.", "With spin–orbit coupling a gap in r²SCAN is usually too narrow, so it needn't be nearer the real one than the gap without."], "caution": "Some of these results are doubtful; see the notes after them.", "structure": {"cell": {"a": 9.233, "b": 11.643, "c": 11.396}, "sites": [["Pb", "4a", 0.1979, 0, 0], ["Pb", "4b", 0, 0.4932, 0.25], ["Pb", "8c", 0.002, 0.2794, 0.9839], ["Pb", "8c", 0.2112, 0.214, 0.2617], ["Cd", "4b", 0, 0.9234, 0.25], ["Te", "4a", 0.8247, 0, 0], ["O", "8c", 0.0186, 0.0603, 0.3985], ["O", "8c", 0.125, 0.3779, 0.6538], ["O", "8c", 0.1459, 0.1728, 0.8712], ["O", "8c", 0.1692, 0.1396, 0.5925], ["O", "8c", 0.184, 0.431, 0.8952]], "relaxed_in": "r²SCAN", "starting_structure": "a calculated one from the Materials Project"}, "values": {"sites": {"Pb1": {"Vzz_1e21_V_per_m2": -19.8, "asymmetry": 0.5}, "Pb2": {"Vzz_1e21_V_per_m2": -48.7, "asymmetry": 0.99}, "Pb3": {"Vzz_1e21_V_per_m2": -36.3, "asymmetry": 0.82}, "Pb4": {"Vzz_1e21_V_per_m2": 42.3, "asymmetry": 0.66}, "Cd": {"Vzz_1e21_V_per_m2": -9.99, "asymmetry": 0.55}, "Te": {"Vzz_1e21_V_per_m2": -5.06, "asymmetry": 0.01}, "O1": {"Vzz_1e21_V_per_m2": 8.81, "asymmetry": 0.29, "Vzz_axis": "towards a neighbouring Te", "isotope": "17O", "quadrupole_coupling_size_MHz": 5.45, "highest_NQR_line_MHz": 1.61}, "O2": {"Vzz_1e21_V_per_m2": -4.14, "asymmetry": 0.29, "Vzz_axis": "at 79° to its shortest bond (to Pb)", "isotope": "17O", "quadrupole_coupling_size_MHz": 2.56, "highest_NQR_line_MHz": 0.757}, "O3": {"Vzz_1e21_V_per_m2": -2.45, "asymmetry": 0.7, "Vzz_axis": "at 75° to its shortest bond (to Pb)", "isotope": "17O", "quadrupole_coupling_size_MHz": 1.52, "highest_NQR_line_MHz": 0.421}, "O4": {"Vzz_1e21_V_per_m2": 10.7, "asymmetry": 0.25, "Vzz_axis": "towards a neighbouring Te", "isotope": "17O", "quadrupole_coupling_size_MHz": 6.62, "highest_NQR_line_MHz": 1.96}, "O5": {"Vzz_1e21_V_per_m2": 10.5, "asymmetry": 0.27, "Vzz_axis": "towards a neighbouring Te", "isotope": "17O", "quadrupole_coupling_size_MHz": 6.48, "highest_NQR_line_MHz": 1.92}}}, "ground_state": {"method": "r²SCAN", "program": "dft", "energy_above_hull_meV_per_atom": 1, "magnetic_order": "none"}, "notes_on_the_results": {"notes": ["By Löwdin's projections, O1's p orbital along the axis of Vzz holds 1.53 electrons, and the two across it 1.77 each on average; O4's p orbital along the axis of Vzz holds 1.49 electrons, and the two across it 1.79 each on average; O5's p orbital along the axis of Vzz holds 1.49 electrons, and the two across it 1.77 each on average. These counts move charge from anions to cations, so they compare only between sites with like neighbours, and to about 0.03 electron. In our tests such counts followed large changes of a gradient, but not always those of about 10%.", "Where the asymmetry is near 1, Vzz's sign and axis say little.", "The remaining notes are on the crystal's structure and ground state.", "The ground state's band edges weren't searched for again with spin–orbit coupling, so its gap with that may be too wide."]}, "run_times": {"this_property": ["r²SCAN single point with electric field gradients (36 atoms, 72 k-points): 31 s on 16 vCPUs (AMD EPYC).", "r²SCAN single point (36 atoms, 72 k-points): 45 s on 16 vCPUs (AMD EPYC).", "Together these used 20 vCPU-minutes."]}}